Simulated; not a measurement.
{"formula": "Y4Ni2Ru", "space_group": "C2/m", "property": "Mössbauer parameters", "of": {"nucleus": "99Ru"}, "method": {"name": "r²SCAN", "program": "dft", "known_error": "In our tests its isomer shifts missed 11 measured ones by 0.06 mm/s on average, of a range of 1.9."}, "notes": ["The parameters are for atoms at rest. Velocities are for the γ ray of 89.4 keV. The coupling is eQVzz, for the excited level's tabulated quadrupole moment Q of +231 mb (Stone, IAEA, INDC(NDS)-0833, 2021).", "The isomer shift is against Ru metal, from the density at the nucleus by a straight line that is fitted to the measured shifts of 11 sites. Four of those are complex ions, which we calculated in salts of our own choice. We haven't compared this nucleus's calculated couplings with measured ones.", "Where the asymmetry is near 1, the signs and Vzz's axis say little."], "values": {"sites": {"Ru": {"isomer_shift_mm_per_s": 0.23, "quadrupole_coupling_mm_per_s": -0.61, "Vzz_1e21_V_per_m2": -7.91, "asymmetry": 0.82, "Vzz_axis": "at 51° to its shortest bond (to Y)"}}}, "structure": {"cell": {"a": 10.739, "b": 4.237, "c": 8.496, "beta": 125.87}, "sites": [["Y", "4i", 0.082, 0, 0.3702], ["Y", "4i", 0.3094, 0, 0.9047], ["Ni", "4i", 0.3659, 0, 0.3623], ["Ru", "2a", 0, 0, 0]], "relaxed_in": "r²SCAN", "starting_structure": "a calculated one from the Alexandria database"}, "ground_state": {"method": "r²SCAN", "program": "dft", "energy_above_hull_meV_per_atom": 91, "magnetic_order": "none"}, "notes_on_the_results": {"notes": ["By Löwdin's projections, Ru's d orbitals hold 7.64 electrons, and dxy + dx²−y² − (dxz + dyz)/2 − dz² is +0.05, with z along the axis of Vzz. These counts move charge from anions to cations, so they compare only between sites with like neighbours, and to about 0.03 electron. A positive imbalance makes Vzz more positive, but uneven p orbitals, which aren't counted, often outweigh it."]}, "run_times": {"this_property": ["r²SCAN single point with electric field gradients, 2 runs (7 atoms): 11 s (1,296 k-points) and 42 s (2,560 k-points) on 16 vCPUs.", "r²SCAN single point (7 atoms, 576 k-points): 18 s on 16 vCPUs (Intel Xeon).", "Together these used 19 vCPU-minutes."]}}